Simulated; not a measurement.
{"formula": "LaAg4Ga2", "space_group": "Cmmm", "property": "electric field gradients and quadrupole couplings", "method": {"name": "r²SCAN", "program": "dft", "known_error": "In our tests on 74 crystals, 83 quadrupole couplings of various elements lay typically 10% from the measured ones, and within 25% four times in five, though small ones can be far off."}, "notes": ["The gradients are for atoms at rest. Vzz is the tensor's principal value of largest size. A coupling is the size of eQVzz/h, for the isotope's tabulated quadrupole moment Q (Stone, IAEA, INDC(NDS)-0833, 2021). A site's number counts its element's sites in the structure's order."], "caution": "Some of these results are doubtful; see the notes after them.", "values": {"sites": {"La": {"Vzz_1e21_V_per_m2": 5.29, "asymmetry": 0.27, "isotope": "139La", "quadrupole_coupling_size_MHz": 26.3, "highest_NQR_line_MHz": 5.6}, "Ag1": {"Vzz_1e21_V_per_m2": -4.37, "asymmetry": 0.59}, "Ag2": {"Vzz_1e21_V_per_m2": -4.11, "asymmetry": 0.65}, "Ga": {"Vzz_1e21_V_per_m2": 1.99, "asymmetry": 0.14, "Vzz_axis": "along b (towards a neighbouring Ga)", "isotope": "69Ga", "quadrupole_coupling_size_MHz": 8.24, "highest_NQR_line_MHz": 4.13}}}, "structure": {"cell": {"a": 4.468, "b": 13.995, "c": 4.486}, "sites": [["La", "2a", 0, 0, 0], ["Ag", "4i", 0, 0.3155, 0], ["Ag", "4j", 0, 0.1861, 0.5], ["Ga", "4j", 0, 0.4123, 0.5]], "relaxed_in": "r²SCAN", "starting_structure": "a calculated one from the Alexandria database"}, "ground_state": {"method": "r²SCAN", "program": "dft", "energy_above_hull_meV_per_atom": 36, "magnetic_order": "none"}, "notes_on_the_results": {"notes": ["By Löwdin's projections, Ga's p orbital along the axis of Vzz holds 0.85 electrons, and the two across it 0.93 each on average. These counts move charge from anions to cations, so they compare only between sites with like neighbours, and to about 0.03 electron. In our tests an imbalance of under 0.2 electron followed the gradient poorly.", "At La, Ag1 and Ag2, a coarser mesh of k-points may change the gradient by up to a quarter, or by 0.04 × 10²¹ V/m² where it is small."]}, "run_times": {"this_property": ["r²SCAN single point with electric field gradients, 2 runs (7 atoms): 13 s (1,344 k-points) and 26 s (2,808 k-points) on 16 vCPUs (AMD EPYC).", "r²SCAN single point (7 atoms, 648 k-points): 33 s on 4 vCPUs (AMD EPYC).", "Together these used 13 vCPU-minutes."]}}